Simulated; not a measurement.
{"formula": "NaIrO3", "space_group": "Cmcm", "property": "band gap", "method": {"name": "HSE06, without phonons or spin–orbit coupling, but for the values that name the coupling", "program": "dft", "known_error": "In our tests HSE06 closed several narrow gaps, of up to 0.3 eV, and an optical one of 0.75 eV. A zero can also be false where the real crystal has a lower symmetry."}, "notes": ["The calculation keeps the crystal's symmetry, so it could miss a gap that needs orbitals or charges to order, or atoms to pair.", "The change that spin–orbit coupling makes to the gap is from HSE06 made self-consistent with it.", "A gap that the coupling opens usually lies between inverted bands.", "In our tests on eight semiconductors of Ru or Ir, HSE06's gaps were 0.3 eV wider than measured on average, and r²SCAN's were the nearer in six.", "Coordinates of k are in the reciprocal axes of the conventional cell."], "values": {"band_gap_eV": 0.0, "band_gap_with_spin_orbit_eV": 0.62, "gap_type_with_spin_orbit": "indirect", "valence_top_with_spin_orbit_at": "near k = (0, 1, 0.16)", "conduction_bottom_with_spin_orbit_at": "near k = (0.22, 1, 0)", "least_direct_gap_with_spin_orbit_eV": 0.91}, "structure": {"cell": {"a": 3.067, "b": 10.166, "c": 7.152}, "sites": [["Na", "4c", 0, 0.2515, 0.25], ["Ir", "4a", 0, 0, 0], ["O", "4c", 0, 0.9277, 0.25], ["O", "8f", 0, 0.385, 0.5574]], "relaxed_in": "r²SCAN", "starting_structure": "a calculated one from the Materials Project"}, "ground_state": {"method": "r²SCAN", "program": "dft", "energy_above_hull_meV_per_atom": 0, "band_gap_eV": 0.0, "band_gap_with_spin_orbit_eV": 0.0, "magnetic_order": "none"}, "run_times": {"this_property": ["HSE06 single point with band energies (10 atoms, 144 k-points, bands at 10 k-points): 88 s on 16 vCPUs (AMD EPYC).", "HSE06 single point (10 atoms, 144 k-points): 24 s on 16 vCPUs (AMD EPYC).", "r²SCAN+SOC single point with band energies (10 atoms, 288 k-points, with a search for the band edges over many further k-points): 2.2 min on 16 vCPUs (AMD EPYC).", "HSE06+SOC single point with band energies, 5 runs (10 atoms, 144 k-points): from 2.7 min (bands at 1 k-point) to 3.5 min (bands at 15 k-points) on 16 vCPUs (AMD EPYC), summing to 15 min.", "Together these used 5.2 vCPU-hours."]}}